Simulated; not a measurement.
{"formula": "FeIrO4", "space_group": "I4_1md", "property": "magnetic ground state among collinear orders", "method": {"name": "r²SCAN+U (U = 2.5 eV on Fe)", "program": "The DFT code, and the DFT code for spin–orbit coupling, in r²SCAN's locally collinear form", "known_error": "On oxides and halides with a U in our tests, it told rightly whether a magnet has a net moment or is an antiferromagnet in 158 of 184, missed measured ordered moments by 0.3 μB on average, and gave an order to 10 of 11 that really have none. Its competing phases and elements may have used any of our builds. Put on one zero, their energies agreed within 0.13 meV per atom in nine of ten, but about one magnetic run in fifty ended in another state."}, "notes": ["The moments are spins alone, and a site's is that within a sphere whose radius is about 0.4 of its atom's shortest bond. That holds only a third to three quarters of a 4d or 5d ion's spin.", "A label such as O1 counts that element's sites, in the structure's order.", "The values with spin–orbit coupling rest on a further run, with no atom moved and the spins started along c. All the others leave it out.", "The magnetic orders were compared without spin–orbit coupling, which is strong on Ir, and can change which is lowest."], "caution": "Some of these results are doubtful; see the notes after them.", "values": {"magnetic_order": "antiferromagnetic", "kind_of_order_is_decided_in_this_method": true, "net_moment_μB_per_formula_unit": 0.0, "site_moments_μB": {"Fe": [3.89, -3.89], "Ir": [0.52, -0.52], "O1": [0.1, -0.1]}, "with_spin_orbit": {"sizes_of_spin_moments_μB": {"Fe": 3.88, "Ir": 0.43}}, "without_it_on_the_same_k_points": {"sizes_of_spin_moments_μB": {"Fe": 3.89, "Ir": 0.53}}, "list_of_orders": [{"order": "the ground state's order (spins opposed in all of the Fe–Fe pairs at 3.55 Å and none at 5.47 Å)", "energy_meV_per_magnetic_atom": -41}, {"order": "spins opposed in 3/4 of the Fe–Fe pairs at 3.55 Å and half at 5.47 Å (0.1 μB on Ir)", "energy_meV_per_magnetic_atom": -20}, {"order": "spins opposed in half of the Fe–Fe pairs at 3.55 Å and all at 5.47 Å (0.2 μB on only half of the Ir)", "energy_meV_per_magnetic_atom": -16.9}, {"order": "spins opposed in half of the Fe–Fe pairs at 3.55 Å and half at 5.47 Å (no moment on Ir)", "energy_meV_per_magnetic_atom": -12.9}, {"order": "parallel spins (no moment on Ir)", "energy_meV_per_magnetic_atom": 0}]}, "structure": {"cell": {"a": 6.394, "c": 6.204}, "sites": [["Fe", "4a", 0, 0, 0], ["Ir", "4a", 0, 0, 0.4851], ["O", "8b", 0, 0.1957, 0.2443], ["O", "8b", 0, 0.1983, 0.7328]], "relaxed_in": "r²SCAN+U (U = 2.5 eV on Fe)", "starting_structure": "a calculated one, made by putting other elements into a structure from the Materials Project or the Crystallography Open Database and relaxing it with the learned potential PET-OMat"}, "ground_state": {"method": "r²SCAN+U", "program": "The DFT code, and the DFT code for spin–orbit coupling, in r²SCAN's locally collinear form", "energy_above_hull_meV_per_atom": 8}, "notes_on_the_results": {"notes": ["By their coarse meshes of k-points, the list's energies can be several meV off.", "Spins are parallel out to 3.19 Å, and opposed in all of the Fe–Ir pairs at 3.51 Å and in all of the Fe–Fe pairs at 3.55 Å. The spins form alternating (110) layers, 2.3 Å apart.", "This is the lowest state found from 13 collinear starts. The list's distances and energies, per Fe or Ir atom, are from rougher runs with fewer k-points, on the structure relaxed from parallel spins. With the two compared states relaxed and with the full k-points, this state lies 44 meV per Fe or Ir atom below parallel spins. The list leaves out further states, from −19.5 up.", "The electrons with a U may settle in several states, and this is the lowest that a search found in this cell.", "The crystal comes out as a metal with its U, which suits insulators: a U favours moments, and an order of charges or orbitals that would open a gap can be missed.", "Spin–orbit coupling takes the ground state's density of states at the Fermi level from 0.16 to 0.29 per eV per atom.", "That build's U acts on slightly different orbitals, and its runs started from the ground state's moments, but not from its filling of the orbitals. Of the runs with and without the coupling, the DFT code warned, as it usually does for a metal with a U, that a state with another order of spins, orbitals or charges may be lower and have a gap.", "With spin–orbit coupling, Ir's spin density can point many ways within each atom, and r²SCAN has no unique form for that. The run with it takes the locally collinear form, which follows the spin's direction at each point. The gap and Ir's spin can depend strongly on that choice, and on the code. The projected form, which is the DFT code's default and takes only the spin along one axis, tends to give narrower gaps, and the multicollinear form wider ones. None is known to be the most accurate.", "The integral of the spin density's size, whatever its direction, is 5.22 μB per formula unit with the coupling and 5.39 without it."]}}